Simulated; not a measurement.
{"step": "H2* → 2 H*", "covered_by": "H*, 12 in the cell, or 8.8 a nm²", "face": "γ-TiAl(110)", "about": "Part of a network of reactions for the thermal atomic layer deposition of TiAl on itself. The slab was cut from the crystal at rev-vdW-DF2's lattice (a = 2.808, c = 4.064 Å), and is 8.4 Å thick, with its lowest 57% of atoms held and Al outermost. Its indices are those of the usual four-atom cell, whose a is √2 times that one. In rev-vdW-DF2 it had the lowest surface energy, by only 1 to 3%, of 8 endings of 5 low-index faces that aren't polar, each in its smallest cell, at chemical potentials midway between those of the film's equilibria with its two neighbouring solids. In rev-vdW-DF2's tests of this slab with Cl, CO and an adatom, a finer k-mesh than the energies' moved an energy of adsorption by up to 0.02 eV (1.3%), a wider cell (where the site was the same) by 0.02 eV (1.4%), and more held layers by 0.09 eV (6.0%), where the percentages are of those energies' mean size. The film is taken to be this form of the crystal, though it may grow in another, or be amorphous. The clean slab has no moment in rev-vdW-DF2, but r²SCAN+rVV10 has a magnetic state that is 5 meV an atom lower, which isn't used.", "method": "Plane-wave PAW DFT in our DFT code. rev-vdW-DF2 made the structures and vibrations, from starts that learned potentials proposed, and r²SCAN+rVV10, optB88-vdW and RPBE are single points on those structures. optB88-vdW is close kin to rev-vdW-DF2, so their agreement shows little. RPBE has no dispersion, so it binds large fragments too weakly, to the slab and to each other. A star marks what is adsorbed. Energies are electronic, with no zero-point energy unless they say so. PET-MAD ran with D3 dispersion. The slab is Al48Ti36, with its lowest 48 atoms held, in a cell of 1.37 nm² by 25 Å, with a dipole correction. Its k-mesh is 2×2 shifted for structures and 3×3 for energies, which are extrapolated from a Gaussian smearing of 0.2 eV. Each energy had a search for lower electronic states. rev-vdW-DF2's also tested for a magnet, and the other methods have spin only where it found one. In a bond or a structure the slab's atoms are marked (s) and the layer's (l), and z is from the slab's highest atom under the layer alone. Atoms count as bonded within 1.22 times the sum of their covalent radii plus 0.1 Å, and hollows of different stacking aren't told apart. Wavenumbers are with the slab held still, so by the reduced mass the stretch of a bond to one of its atoms is too low, by up to about half where that atom is much the lighter. The layer is held still too, so the stretch of a heavy atom's bond to one of its light atoms can be several times too low. The layer's copies are spectators, and whatever the equation names is added to them. Every structure has that same count, which stay whole on the slab but are arranged anew, and its energy is taken against the layer alone, as its own search arranged it, which needn't be the lowest way. What is added can squeeze the spectators into the rest of a small cell, which can cost more than on a wide face at this coverage. Only a metal atom that is added, bare or in a complex, may bond to spectators, and not if one of its ligands is their like. Any other bond to one counts as another species, and so as another step. Whether such a layer would form, or last at a process's temperature, isn't tested here. Each reactant and product is at its lowest found, in a cell of its own with the whole layer. But H2* was sought by landing the free molecule, so a lower form may lie behind a barrier. A path may pass through such a form, and the values still count from the given one.", "the_layer_alone_in_rev-vdW-DF2": {"copies_by_their_bonds": {"H to 1 Al and 2 Ti": 12}}, "search": "The learned potential PET-MAD began 18 scans and 40 guesses with the bonds half made, tried tops in 112 further arrangements of the spectators, and refined the lowest. DFT tried 3 of its lowest paths, and a lower one may exist. Moves between sites, of the spectators too, are taken to be faster than the step.", "known_errors": ["Against 15 barriers of small molecules on Ru, Rh, Ir and NiAl, derived from measurements (three are those of functionals that match molecular beams, one of them RPBE), the mean absolute error was 0.41 eV (46% of the mean size) in rev-vdW-DF2, 0.50 (55%) in r²SCAN+rVV10, 0.35 (39%) in optB88-vdW and 0.16 (18%) in RPBE. On average rev-vdW-DF2 put the 7 from the gas 0.56 eV (77%) too low, the 5 splittings on the surface 0.29 eV (31%) too low and the 3 recombinations 0.28 eV (22%) too high. In rev-vdW-DF2, 29 differences between them of over 0.2 eV (0.87 on average) were 58% off, and 86% had the right sign. So rev-vdW-DF2 missed our pass mark (0.2 eV and 25%, with differences under 50% off and 85% right in sign). RPBE met it. Trends between faces are barely tested. No measured case had a halogen, a precursor or a large ligand, or was on Mo or a silicide.", "That check is of clean faces. Among spectators only two values were checked, water's binding among O on Ru and CO's barrier to burning among O on Rh (with 0.44 of a layer, against the measured 0.5), and the mean absolute error was 0.18 eV (20% of the mean size) in rev-vdW-DF2, 0.33 (37%) in r²SCAN+rVV10, 0.18 (21%) in optB88-vdW and 0.27 (30%) in RPBE. These are too few for a pass.", "A lower arrangement may exist. A fragment that is no step's reactant has seldom had such a start.", "Of 161 random states and tops on covered faces, a search twice as long from another seed found one lower by over 0.1 eV for 29 (18%), by 1.12 eV at most, and only a higher one for 25. It found one for 1 of the 2 that had none.", "In 14 random cases with no spin in the narrower cells, VASP's r²SCAN+rVV10 gave the saddles' heights over their two ends within 0.008 eV of this program's on average (1.0% of their mean size), and 0.04 eV at worst."], "outcome": "The top is a saddle that was converged on DFT's forces, with a negative curvature along its mode. DFT relaxations from its two sides gave the structures before and after it. Those could stop at 0.05 eV/Å, so either may be a shelf and no true minimum.", "top_above_the_reactants_eV": {"covered": {"rev-vdW-DF2": 0.85, "r²SCAN+rVV10": 0.75, "optB88-vdW": 0.97, "RPBE": 1.09, "range": "0.34 eV, 37% of their mean size (0.22 eV without RPBE)"}, "clean": {"rev-vdW-DF2": 0.55, "r²SCAN+rVV10": 0.55, "optB88-vdW": 0.57, "RPBE": 0.66}}, "top_above_the_free_molecule_eV": {"covered": {"rev-vdW-DF2": 0.8, "r²SCAN+rVV10": 0.79, "optB88-vdW": 0.82, "RPBE": 0.94, "range": "0.15 eV, 18% of their mean size (0.03 eV without RPBE)", "signs": "agree"}, "clean": {"rev-vdW-DF2": 0.5, "r²SCAN+rVV10": 0.51, "optB88-vdW": 0.51, "RPBE": 0.67}}, "top_above_the_products_eV": {"covered": {"rev-vdW-DF2": 1.19, "r²SCAN+rVV10": 1.15, "optB88-vdW": 1.32, "RPBE": 1.3, "range": "0.17 eV, 14% of their mean size (0.17 eV without RPBE)"}, "clean": {"rev-vdW-DF2": 1.64, "r²SCAN+rVV10": 1.78, "optB88-vdW": 1.61, "RPBE": 1.47}}, "reaction_energy_eV": {"covered": {"rev-vdW-DF2": -0.34, "r²SCAN+rVV10": -0.41, "optB88-vdW": -0.35, "RPBE": -0.21, "range": "0.20 eV, 61% of their mean size (0.07 eV without RPBE)", "signs": "agree"}, "clean": {"rev-vdW-DF2": -1.09, "r²SCAN+rVV10": -1.23, "optB88-vdW": -1.04, "RPBE": -0.81}}, "rise_of_the_top_from_the_clean_face_eV": {"rev-vdW-DF2": 0.3, "r²SCAN+rVV10": 0.28, "optB88-vdW": 0.31, "RPBE": 0.27, "range": "0.04 eV, 14% of their mean size (0.03 eV without RPBE)", "signs": "agree"}, "rates": {"about": "By transition-state theory, at kT/h over the highest in free energy of the top and the two sides, with no tunnelling, diffusion or count of equivalent paths. Where two fragments meet, a constant is per site, and is to be multiplied by both coverages. The adsorbate's atoms vibrate harmonically on a rigid slab, with imaginary modes and those under 50 cm⁻¹ raised to that, which understates the entropy of what is loosely bound. They leave out the layer's own vibrations and the entropy of its arrangements.", "°C": [200, 300, 400], "forward": {"rev-vdW-DF2_zero_point_change_to_the_top_eV": -0.03, "rev-vdW-DF2_prefactor_over_the_top_at_300_°C_per_s": "2.6e+10", "log10_rate_constant_per_s": {"rev-vdW-DF2": [1.9, 3.2, 4.2], "r²SCAN+rVV10": [2.9, 4.1, 4.9], "optB88-vdW": [0.6, 2.2, 3.3], "RPBE": [-0.7, 1.1, 2.4], "range": [3.6, 3.0, 2.5], "range_without_RPBE": [2.3, 1.9, 1.6]}}, "backward": {"rev-vdW-DF2_zero_point_change_to_the_top_eV": -0.09, "rev-vdW-DF2_prefactor_over_the_top_at_300_°C_per_s": "1.6e+13", "log10_rate_constant_per_s": {"rev-vdW-DF2": [1.5, 3.6, 5.1], "r²SCAN+rVV10": [1.8, 3.9, 5.4], "optB88-vdW": [0.1, 2.5, 4.1], "RPBE": [0.3, 2.6, 4.3], "range": [1.7, 1.4, 1.3], "range_without_RPBE": [1.7, 1.4, 1.3]}}, "from_the_gas": {"about": "Of an ideal gas that is trapped at every collision, and then either leaves or takes this step, on 15 sites a nm². It assumes a free way to where the path begins, which may be a ready hole in the layer, so the real chance may be orders of magnitude lower.", "collisions_per_site_and_s_at_10_Pa": [57000.0, 52000.0, 48000.0], "log10_chance_per_collision_if_the_way_in_is_free": {"rev-vdW-DF2": [-10.1, -8.6, -7.6], "r²SCAN+rVV10": [-10.0, -8.5, -7.5], "optB88-vdW": [-10.3, -8.8, -7.7], "RPBE": [-11.5, -9.8, -8.6], "range": [1.5, 1.3, 1.1], "range_without_RPBE": [0.3, 0.3, 0.2]}}}, "in_rev-vdW-DF2": {"apart": {"H2*": "it lies clear of the slab", "H*": "H to 1 Al and 2 Ti"}, "along_the_path": {"before": {"eV_against_the_top_on_the_structures_mesh": -0.83, "parting_H1–H2_Å": 0.75, "bonded": "it lies clear of the slab"}, "top": {"eV_against_the_top_on_the_structures_mesh": 0.0, "parting_H1–H2_Å": 1.14, "bonded": "H to 2 Al; H to 1 Al"}, "after": {"eV_against_the_top_on_the_structures_mesh": -1.11, "parting_H1–H2_Å": 3.08, "bonded": "H to 1 Al (×2)"}}, "at_the_top": {"bonds_to_the_slab_Å": {"H1–Al(s)": [1.83, 2.02], "H2–Al(s)": [1.71]}, "bader_charge_e": -0.88, "bader_charges_e": {"H1": -0.44, "H2": -0.44}, "work_function_eV": {"the_layer_alone": 3.82, "with_it": 3.9}, "wavenumbers_cm-1": "1234i 410 619 795 1095 1472", "to_the_nearest_spectators_Å": ["H2–H(l) 2.55", "H1–H(l) 2.66", "H1–H(l) 2.77"], "structure_Å": "H1 0.00 0.00 1.37; H2 -0.06 -1.04 1.84; Al(s) -0.03 -1.36 0.15; Al(s) -0.02 1.56 0.08; H(l) -1.86 -1.25 0.04; H(l) 1.93 -1.26 0.04; H(l) -1.86 1.52 -0.02"}}, "notes": ["On the clean face, the saddle's mode hardly changes the reacting H–H distance, so it's mainly another motion, such as a turn, a slide or an approach to the slab.", "The two faces' tops are bound in unlike ways, so their difference includes a change of path."], "run_times": ["a search for a fragment's layers with the learned potential PET-MAD (116 atoms): 2,488 s on 16 vCPUs (AMD EPYC).", "anneals by molecular dynamics, and relaxations with a learned potential, and not DFT (96 atoms): 141 s on one shared H100.", "relaxations with a learned potential, and not DFT (96 atoms): 1 s on one shared H100.", "rev-vdW-DF2 relaxation of a slab in our DFT code, 4 runs (96 atoms): 57 to 86 s each on 16 vCPUs (AMD EPYC).", "rev-vdW-DF2 single point on a slab in our DFT code, with a search for lower electronic states, 4 runs (96 to 98 atoms): 23 to 575 s each on 16 vCPUs (AMD EPYC, Intel Xeon).", "a search for a fragment's poses with the learned potential PET-MAD (86 atoms): 153 s on 16 vCPUs (Intel Xeon).", "a search for a step's saddles with the learned potential PET-MAD, 2 runs (86 to 98 atoms): 1,640 to 1,775 s each on 16 vCPUs (AMD EPYC).", "a search for a fragment's poses among spectators with the learned potential PET-MAD (98 atoms): 203 s on 16 vCPUs (AMD EPYC).", "rev-vdW-DF2 search for a saddle and its ends in our DFT code, with the learned potential PET-MAD choosing the steps (98 atoms): 1,048 s on 16 vCPUs (AMD EPYC).", "r²SCAN+rVV10 single point on a slab in our DFT code, with a search for lower electronic states, 2 runs (96 to 98 atoms): 110 to 142 s each on 16 vCPUs (AMD EPYC).", "optB88-vdW single point on a slab in our DFT code, with a search for lower electronic states, 2 runs (96 to 98 atoms): 39 to 64 s each on 16 vCPUs (AMD EPYC, Intel Xeon).", "RPBE single point on a slab in our DFT code, with a search for lower electronic states, 2 runs (96 to 98 atoms): 41 to 55 s each on 16 vCPUs (AMD EPYC).", "rev-vdW-DF2 force constants of an adsorbate by finite differences in our DFT code (98 atoms): 145 s on 16 vCPUs (AMD EPYC)."]}